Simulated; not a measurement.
{"material": "amorphous SiO₂/largely crystalline HfO₂ with an oxide layer of 50% Po and 50% Zr", "family": "dipole layers between amorphous silica and largely crystalline hafnia", "design": {"dopant": "Zr", "codopant": "Po", "share": 50}, "added_cations_1e14_per_cm2": {"Po": 3.63, "Zr": 3.63}, "method": "Learned potentials made this structure. NEP89 quenched the two films, and PET-MAD relaxed them, and then, with every mass set to 25 u, melted the middle of the stack at 5000 K, held it at 3200 K for 4.5 ps, cooled it to 1400 K in 9 ps and then to 100 K, and relaxed it. r²SCAN at 500 eV (PAW, Γ point, dipole correction) then relaxed it for up to 12 steps, towards 0.12 eV/Å. Atoms tagged 0 stayed where the potentials put them, and those tagged 2 moved as one body. The undoped stacks' and crystalline oxides' values were calculated beforehand in the DFT code, with the same PAW files. A threshold shift is the vacuum step of a blank, which is the same stack with a layer of HfO₂, less this stack's.", "check_against_measurements": "This method missed its check: for six elements, differences between mean shifts were 0.32 V off, where 0.25 was allowed and predicting no change gives 0.44. That supports a large change's direction, and not its size. The other quantities are unchecked. No measured shift was compared for Po. No measured shift was compared for Zr.", "limits": "There is no silicon channel, gate metal or fixed charge, and the layer was put at the interface by hand. The potentials have no explicit long-range electrostatics. PET-MAD's energies favour large dipoles more than r²SCAN's do, so it probably exaggerates differences between layers. The slab's free faces can set its gap. The melt's height is fixed by an assumed volume for each oxide, which the added thickness mostly repeats.", "note": "This is one small glass. Its step scatters from glass to glass by 0.6 to 1.2 V, depending on the layer, so only the mean of many is a prediction. A state's shares are as the DFT code divides it among the atoms, and another division would give other shares.", "zero_of_the_shifts": "The blank only adds HfO₂ to HfO₂, which should shift nothing, yet its vacuum step lies 0.26 ± 0.05 V from that of the stack with no layer, for an unknown cause. So the zero of these shifts is unsure by about that much, and those from the blank were mostly more negative than the measured ones.", "threshold_shift_of_all_cells_V": {"mean": -0.656, "standard_error": 0.065, "cells": 125, "mean_from_the_stack_with_no_layer": -0.385}, "left_out_of_the_mean_because": "the gap was under 0.2 eV", "r2SCAN": {"vacuum_step_hafnia_less_silica_eV": -2.658, "slab_gap_eV": 0.03, "highest_filled_state_shares": {"O": 0.96, "Si": 0.04, "Hf": 0.0, "Po": 0.0, "Zr": 0.0}, "lowest_empty_state_shares": {"O": 0.45, "Si": 0.02, "Hf": 0.0, "Po": 0.48, "Zr": 0.05}, "threshold_shift_V": 1.013, "largest_force_left_eV_per_angstrom": 0.463, "dopants": {"Po": {"effective_coordination_number": 3.09, "oxygen_bond_angstrom": 2.046, "share_of_its_oxygens_on_Si": 0.27, "share_of_its_oxygens_on_Hf": 0.18}, "Zr": {"effective_coordination_number": 5.11, "oxygen_bond_angstrom": 2.082, "share_of_its_oxygens_on_Si": 0.32, "share_of_its_oxygens_on_Hf": 0.32}}, "Si_O_Si_bridges": 42, "oxygens_on_one_Si": 12, "O_O_bonds": 0}, "structure_from_the_learned_potentials": {"cell_angstrom": [10.5, 10.5, 29.0], "elements": "O Si Si O O Si Si O O Si O O Si O O O O O Si O O O O O O O O O Si O O Si O O O Si Si O O O Si O O O Si O O Si O O Si Si Si O Si O O O O Si O O Si Si Si O Si Si O O O O O O Hf O Hf Hf O O O O Hf Hf O Hf O O O O O O Hf Hf O O Hf Hf O O Hf O O Hf Hf O O O O Hf Hf O O Hf O O Hf O O O O O Hf O O Hf O Hf O Hf O O O O Hf O O O Hf O O O O Hf Po O O O O O O Po O Zr O O O O O Po O O Zr O O Zr Zr Po", "tags": "011101000001011010001111010101010000000011110111101000111001010111011001112211222121221112221211221122122221111211211122121212111222221211221121111111111111111111111111", "positions_angstrom": [[0.079, 10.281, 7.48], [6.999, 4.006, 10.746], [8.656, 6.091, 12.302], [1.294, 3.756, 9.74], [1.404, 2.57, 7.276], [6.315, 2.932, 8.819], [5.028, 10.358, 6.844], [2.867, 2.865, 5.166], [10.083, 4.404, 7.5], [9.795, 4.608, 5.888], [2.537, 8.238, 8.248], [5.073, 1.982, 9.226], [1.362, 2.436, 5.655], [9.331, 9.75, 11.655], [4.443, 1.901, 13.466], [9.0, 10.304, 5.321], [9.252, 7.203, 11.257], [5.268, 10.115, 8.423], [1.043, 3.939, 8.076], [8.203, 4.44, 5.537], [8.703, 9.201, 9.236], [8.214, 4.842, 11.333], [9.961, 1.812, 13.899], [0.988, 9.155, 10.229], [4.459, 1.349, 6.541], [1.14, 0.579, 11.991], [0.972, 0.906, 5.264], [3.155, 10.47, 9.729], [0.024, 10.211, 5.842], [2.354, 5.61, 11.503], [4.045, 9.175, 6.311], [4.611, 3.28, 12.647], [6.815, 3.069, 7.32], [0.403, 8.743, 5.321], [2.076, 5.134, 7.681], [9.358, 0.05, 8.532], [3.682, 5.298, 7.903], [0.218, 3.483, 5.128], [10.279, 6.094, 5.438], [7.656, 1.917, 5.201], [6.091, 7.472, 12.111], [1.068, 3.412, 12.442], [9.585, 5.554, 13.492], [3.461, 3.315, 11.486], [0.621, 7.326, 6.061], [3.841, 5.534, 9.464], [6.064, 3.38, 11.917], [4.737, 0.448, 9.743], [5.271, 0.226, 11.24], [2.228, 7.192, 5.851], [0.824, 2.012, 16.771], [4.264, 2.882, 6.012], [7.805, 0.562, 6.066], [8.265, 0.832, 7.611], [0.189, 10.36, 10.924], [8.842, 10.426, 16.458], [6.153, 4.468, 9.445], [6.435, 10.212, 6.062], [4.238, 3.925, 7.269], [3.625, 6.379, 10.795], [4.31, 6.599, 7.149], [3.256, 7.949, 10.691], [3.308, 7.849, 6.86], [1.998, 4.021, 11.212], [2.503, 8.981, 9.669], [10.056, 0.857, 9.787], [7.058, 3.302, 5.749], [8.537, 8.583, 10.736], [6.952, 8.349, 11.017], [5.545, 3.432, 5.132], [0.199, 7.421, 7.646], [2.078, 2.096, 17.851], [1.859, 0.408, 19.989], [5.85, 6.679, 15.694], [4.275, 3.814, 22.346], [0.393, 3.817, 23.821], [5.835, 9.01, 19.745], [3.29, 7.264, 18.268], [5.69, 5.569, 21.864], [3.161, 5.564, 22.058], [2.835, 0.312, 23.869], [4.391, 9.115, 18.257], [6.938, 2.063, 23.447], [0.79, 5.573, 19.715], [8.412, 5.564, 22.059], [6.939, 9.062, 23.447], [10.108, 2.07, 17.921], [9.766, 0.451, 20.104], [9.872, 5.589, 18.325], [8.084, 7.312, 23.871], [5.644, 3.817, 23.819], [5.688, 2.067, 21.861], [3.447, 3.923, 18.383], [1.69, 9.061, 23.448], [4.109, 3.989, 16.418], [9.797, 3.713, 20.124], [1.689, 5.563, 23.449], [4.276, 7.314, 22.348], [8.603, 4.062, 16.347], [1.855, 7.415, 19.755], [1.689, 2.063, 23.447], [0.394, 0.316, 23.82], [6.992, 0.236, 19.86], [9.527, 3.814, 22.347], [9.526, 7.315, 22.347], [0.393, 7.318, 23.823], [0.439, 2.068, 21.863], [0.952, 0.645, 15.927], [9.863, 7.307, 20.23], [8.605, 7.228, 18.538], [5.974, 5.626, 19.775], [3.162, 9.063, 22.059], [4.623, 5.697, 18.287], [8.507, 3.935, 18.39], [8.085, 0.312, 23.869], [1.874, 3.754, 19.876], [8.448, 0.329, 18.409], [4.56, 3.855, 20.143], [2.834, 7.31, 23.871], [3.161, 2.065, 22.058], [7.331, 5.623, 18.166], [8.411, 9.064, 22.059], [3.302, 0.316, 18.572], [2.835, 3.813, 23.872], [1.72, 9.394, 17.927], [9.525, 0.314, 22.346], [4.502, 0.256, 20.235], [5.988, 2.081, 19.736], [5.942, 9.766, 15.2], [4.274, 0.314, 22.346], [5.643, 0.318, 23.82], [0.44, 5.568, 21.864], [8.412, 2.065, 22.057], [5.643, 7.317, 23.822], [0.718, 9.114, 19.775], [0.44, 9.067, 21.863], [2.132, 5.517, 18.127], [7.266, 6.694, 12.963], [6.94, 5.563, 23.448], [5.69, 9.067, 21.864], [4.536, 7.346, 20.19], [4.532, 1.975, 18.335], [8.085, 3.813, 23.871], [0.688, 2.129, 19.795], [5.715, 4.646, 15.443], [9.742, 9.041, 18.424], [5.178, 8.414, 13.008], [7.48, 2.1, 18.223], [0.818, 8.515, 14.771], [7.884, 3.19, 13.818], [3.227, 9.993, 14.138], [1.52, 1.684, 13.654], [0.813, 3.199, 15.663], [10.457, 9.274, 16.421], [5.1, 6.334, 11.496], [8.877, 7.719, 16.413], [7.062, 3.857, 19.923], [7.117, 8.931, 18.011], [3.11, 7.584, 16.276], [2.738, 8.04, 14.366], [7.115, 7.361, 19.997], [7.208, 0.43, 13.371], [6.924, 8.386, 16.04], [4.567, 4.55, 13.703], [7.533, 2.628, 9.954], [5.2, 10.442, 13.347], [9.538, 3.919, 14.698], [8.336, 1.722, 12.479]]}, "structure_after_r2SCAN": {"cell_angstrom": [10.5, 10.5, 29.0], "elements": "O Si Si O O Si Si O O Si O O Si O O O O O Si O O O O O O O O O Si O O Si O O O Si Si O O O Si O O O Si O O Si O O Si Si Si O Si O O O O Si O O Si Si Si O Si Si O O O O O O Hf O Hf Hf O O O O Hf Hf O Hf O O O O O O Hf Hf O O Hf Hf O O Hf O O Hf Hf O O O O Hf Hf O O Hf O O Hf O O O O O Hf O O Hf O Hf O Hf O O O O Hf O O O Hf O O O O Hf Po O O O O O O Po O Zr O O O O O Po O O Zr O O Zr Zr Po", "tags": "011101000001011010001111010101010000000011110111101000111001010111011001112211222121221112221211221122122221111211211122121212111222221211221121111111111111111111111111", "positions_angstrom": [[0.079, 10.281, 7.48], [6.84, 4.173, 10.687], [8.526, 6.19, 12.224], [1.201, 3.807, 9.736], [1.404, 2.57, 7.276], [6.231, 2.999, 8.784], [5.028, 10.358, 6.844], [2.867, 2.865, 5.166], [10.083, 4.404, 7.5], [9.795, 4.608, 5.888], [2.537, 8.238, 8.248], [4.992, 2.038, 9.171], [1.362, 2.436, 5.655], [9.352, 9.801, 11.656], [4.481, 2.21, 13.483], [9.0, 10.304, 5.321], [9.212, 7.292, 11.25], [5.268, 10.115, 8.423], [1.043, 3.939, 8.076], [8.203, 4.44, 5.537], [8.665, 9.239, 9.24], [8.07, 5.028, 11.191], [9.772, 1.755, 13.497], [0.901, 9.249, 10.12], [4.459, 1.349, 6.541], [1.196, 0.732, 11.776], [0.972, 0.906, 5.264], [3.111, 10.529, 9.659], [0.024, 10.211, 5.842], [2.258, 5.73, 11.468], [4.045, 9.175, 6.311], [4.424, 3.583, 12.641], [6.815, 3.069, 7.32], [0.403, 8.743, 5.321], [2.076, 5.134, 7.681], [9.358, 0.05, 8.532], [3.682, 5.298, 7.903], [0.218, 3.483, 5.128], [10.279, 6.094, 5.438], [7.656, 1.917, 5.201], [6.032, 7.686, 12.148], [0.802, 3.606, 12.387], [9.418, 5.578, 13.391], [3.191, 3.352, 11.588], [0.621, 7.326, 6.061], [3.808, 5.605, 9.479], [5.75, 3.845, 11.789], [4.685, 0.505, 9.689], [5.202, 0.364, 11.217], [2.228, 7.192, 5.851], [0.448, 2.048, 16.425], [4.264, 2.882, 6.012], [7.805, 0.562, 6.066], [8.265, 0.832, 7.611], [0.164, 10.454, 10.855], [8.371, 10.457, 15.943], [6.103, 4.568, 9.294], [6.435, 10.212, 6.062], [4.238, 3.925, 7.269], [3.527, 6.515, 10.755], [4.31, 6.599, 7.149], [3.098, 8.077, 10.726], [3.308, 7.849, 6.86], [1.817, 4.159, 11.202], [2.422, 9.055, 9.599], [9.942, 0.941, 9.775], [7.058, 3.302, 5.749], [8.515, 8.656, 10.732], [6.93, 8.532, 11.062], [5.545, 3.432, 5.132], [0.199, 7.421, 7.646], [1.692, 2.241, 17.472], [1.469, 0.522, 19.507], [5.612, 7.161, 15.53], [3.892, 3.978, 21.9], [0.01, 3.981, 23.375], [5.469, 9.163, 19.284], [2.844, 7.479, 17.863], [5.307, 5.733, 21.418], [2.777, 5.728, 21.612], [2.452, 0.477, 23.423], [4.022, 9.261, 17.833], [6.555, 2.227, 23.001], [0.377, 5.709, 19.269], [8.029, 5.728, 21.613], [6.556, 9.226, 23.001], [9.713, 2.056, 17.52], [9.369, 0.578, 19.696], [9.449, 5.734, 17.874], [7.701, 7.476, 23.424], [5.26, 3.981, 23.373], [5.304, 2.231, 21.415], [3.062, 4.103, 17.967], [1.306, 9.226, 23.002], [3.954, 4.158, 16.129], [9.405, 3.846, 19.66], [1.306, 5.727, 23.003], [3.893, 7.478, 21.902], [8.226, 4.054, 15.933], [1.459, 7.519, 19.409], [1.306, 2.227, 23.001], [0.01, 0.481, 23.374], [6.624, 0.389, 19.442], [9.143, 3.978, 21.901], [9.142, 7.48, 21.901], [0.01, 7.482, 23.377], [0.055, 2.232, 21.417], [0.633, 0.67, 15.625], [9.443, 7.478, 19.746], [8.182, 7.385, 18.005], [5.569, 5.793, 19.336], [2.778, 9.227, 21.613], [4.205, 5.904, 17.888], [8.102, 4.073, 17.971], [7.702, 0.477, 23.423], [1.468, 3.9, 19.46], [8.048, 0.45, 17.977], [4.17, 4.029, 19.707], [2.451, 7.475, 23.425], [2.778, 2.23, 21.612], [6.906, 5.728, 17.672], [8.028, 9.228, 21.613], [2.954, 0.456, 18.134], [2.452, 3.977, 23.426], [1.411, 9.321, 17.53], [9.142, 0.479, 21.9], [4.127, 0.418, 19.79], [5.607, 2.231, 19.294], [5.266, 10.328, 15.334], [3.891, 0.479, 21.9], [5.26, 0.482, 23.373], [0.057, 5.732, 21.418], [8.028, 2.229, 21.611], [5.259, 7.481, 23.376], [0.328, 9.22, 19.339], [0.056, 9.231, 21.417], [1.722, 5.678, 17.708], [7.169, 6.795, 12.926], [6.557, 5.727, 23.002], [5.307, 9.231, 21.418], [4.156, 7.533, 19.769], [4.14, 2.123, 17.922], [7.702, 3.977, 23.425], [0.311, 2.252, 19.376], [5.492, 5.122, 15.31], [9.381, 9.223, 17.954], [5.313, 8.619, 13.226], [7.096, 2.233, 17.806], [0.524, 8.591, 14.323], [7.599, 3.023, 13.381], [2.923, 10.11, 13.744], [1.309, 1.846, 13.44], [0.456, 3.238, 15.331], [10.049, 9.308, 15.945], [4.975, 6.643, 11.502], [8.559, 7.854, 15.967], [6.662, 4.018, 19.492], [6.778, 9.152, 17.546], [2.771, 7.606, 15.805], [2.423, 8.146, 13.948], [6.724, 7.513, 19.49], [7.054, 0.066, 13.5], [6.654, 8.978, 15.437], [4.286, 4.908, 13.6], [7.356, 2.72, 10.036], [4.898, 10.721, 13.369], [9.2, 3.816, 14.299], [7.944, 1.346, 12.275]]}, "run_times": ["melt and quench of 2 cells with the learned potential PET-MAD, 64 runs (168 atoms): 2,238 to 5,325 s each on 4 vCPUs (AMD EPYC, Intel Xeon).", "r²SCAN relaxation, 127 runs (168 atoms): 553 to 5,381 s each on 16 vCPUs (AMD EPYC, Intel Xeon).", "HSE06 single point, 4 runs (168 atoms): 785 to 1,457 s each on 16 vCPUs (AMD EPYC, Intel Xeon)."]}